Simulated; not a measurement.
{"formula": "TiPd6Al", "space_group": "P4/mmm", "property": "orbital make-up of the electronic states", "method": {"name": "r²SCAN, with Löwdin's projections of the states", "program": "our DFT code", "known_error": "In our tests on 61 crystals, our DFT code and VASP agreed within 0.05 eV on a centre and 1 point on a share nine times in ten, but another choice of orbitals often changes a share by 10 to 60% of itself, and typically moves a centre by 0.1 eV, or by 0.3 for an early metal's d and 0.7 for a metal's p."}, "notes": ["Our DFT code projects the states on free atoms' orbitals, made orthogonal by Löwdin's method, and our own script averages over energy, so counts and shares are approximate.", "A shell's centre is the mean energy of the middle 80% of its filled states, over all its element's atoms, and its marks are the means around their 10% and 90% points. Its count includes its share of the bonds, so a formally empty shell has one too.", "Energies are from the Fermi level, and states are counted down to −12 eV, or −17 for Ti 3d and Al 3p. A shell may have gaps between its marks, so its centre is a mean and needn't be a level. Weight in a distant band can pull a mark far out, and the centre too.", "Densities of states are of both spins, and are converged to about 5%, except beside narrow peaks and in dips. Those at the Fermi level are averaged over about 0.1 eV, so beside a steep edge they take in its tail.", "The rest of the states lies in shells that aren't named, such as most elements' outer s, or in no orbital, as between the atoms. Most metals' empty p shells aren't projected on, so their neighbours' counts and shares take in part of that weight."], "values": {"filled_shells": {"Ti 3d": {"electrons_per_atom": 2.7, "centre_eV": -2.5, "lower_mark_eV": -4.9, "upper_mark_eV": -0.5}, "Pd 4d": {"electrons_per_atom": 9.3, "centre_eV": -3.01, "lower_mark_eV": -4.9, "upper_mark_eV": -1.0}, "Al 3p": {"electrons_per_atom": 1.9, "centre_eV": -4.0, "lower_mark_eV": -5.9, "upper_mark_eV": -1.2}}, "states_at_the_fermi_level_per_eV_per_atom": 0.4, "mean_states_per_eV_per_atom_in_ranges_from_the_fermi_level": {"−1.5 to 0 eV": 0.98, "−0.3 to 0 eV": 0.63, "0 to 0.3 eV": 0.21, "0 to 1.5 eV": 0.66}, "shares_at_the_fermi_level_percent": {"Pd 4d": 71, "Ti 3d": 11, "Al 3p": 3, "the rest": 15}, "states_at_the_fermi_level_per_eV_per_atom_of_its_element": {"Ti 3d": 0.36, "Pd 4d": 0.38, "Al 3p": 0.098}}, "structure": {"cell": {"a": 3.895, "c": 7.714}, "sites": [["Ti", "1a", 0, 0, 0], ["Pd", "1c", 0.5, 0.5, 0], ["Pd", "1d", 0.5, 0.5, 0.5], ["Pd", "4i", 0, 0.5, 0.2498], ["Al", "1b", 0, 0, 0.5]], "relaxed_in": "r²SCAN", "starting_structure": "a calculated one from the Alexandria database"}, "ground_state": {"method": "r²SCAN", "program": "our DFT code", "energy_above_hull_meV_per_atom": 0, "magnetic_order": "none"}, "notes_on_the_results": {"notes": ["Within 1.5 eV of the Fermi level the density of states, per eV and atom and averaged over about 0.1 eV, is highest (1.58) at +1.45 eV. Within 1.5 eV of the Fermi level it is lowest (0.14) at +0.30 eV."]}, "run_times": {"this_property": ["Our DFT code, r²SCAN single point with density of states (8 atoms, 405 k-points, 2,601-point k-mesh for the density of states): 12 s on 16 vCPUs (AMD EPYC)."]}}